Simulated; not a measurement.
{"property": "migration barrier of a dopant or an impurity", "host": "Al", "host_structure": "fcc", "guest": "Re", "defect": "Re on a site of Al, paired with a vacancy of Al", "definition": "The highest point of the lowest path that was found on which the guest can travel without end in at least one direction, counted from the defect's lowest form (a form is a relaxed local minimum). As for diffusion in equilibrium, the path needn't pass through that form, though a guest that starts there has to get out of it first. Only paths on which the vacancy stays within 4.0 Å of the guest's site count, so the path has any way that the vacancy needs round the guest as well as their exchange. It leaves out the energy to form the vacancy.", "method": "Plane-wave PAW DFT in our DFT code, on the host's r²SCAN lattice, with the supercell fixed and all atoms free. Forms were relaxed from many starts and joined by climbing-image elastic bands, in r²SCAN at 420 eV, in 108 sites with 3×3×3 k-points. In all it took 11 relaxations and 11 bands in r²SCAN. r²SCAN's barrier is from single points on the deciding structures, at 520 eV with 6×6×6 k-points. It has no spin polarisation. There is no zero-point, thermal, spin–orbit or added dispersion term.", "known_errors": "r²SCAN missed 10 measured activation energies of solutes in Cu and Al by 0.23 eV on average (at worst 0.56 too low). No other host was checked. The search can miss a lower form or path. A second one, with other random starts and twice the effort, moved 3 of 97 barriers by over 0.1 eV. VASP, on the same structures, came within 0.02 eV of 18 r²SCAN barriers of closed-shell defects in hosts with a gap, on average, and 0.11 at worst.", "doubts": ["Some of these results are doubtful; see the notes after them."], "migration_barrier_eV": {"r2SCAN": 2.8}, "r2SCAN_barrier_is_for_travel": "in all three dimensions", "highest_hop_in_which_the_guest_moves": {"top_over_the_lowest_form_eV": {"r2SCAN": 2.8}, "top_over_its_own_lower_end_in_r2SCAN_as_relaxed_eV": 2.67}, "diffusion_by_thermal_vacancies": {"about": "The activation energy is the formation energy, less the binding (positive if they attract), plus the migration barrier, all in r²SCAN.", "r2SCAN_vacancy_formation_eV": 0.79, "r2SCAN_binding_of_the_lowest_pair_eV": 0.05, "r2SCAN_activation_energy_eV": 3.54}, "directions": {"about": "These are r²SCAN's as relaxed, and those by extent count from form A. Directions and planes are in the conventional cell, and stand for their equivalents, which together may span more dimensions than one path does. All but the lowest had a lighter search, and so are upper bounds.", "r2SCAN_barriers_by_extent_of_travel_eV": {"in all three dimensions": 2.86}}, "path": {"about": "Structures and energies here are r²SCAN's as relaxed, before the final single points, and energies count from form A. A letter stands for all of a form's copies by symmetry, and a hop may be taken either way. Up to five of the lowest forms are listed, with those on the path. Other atoms than those named may lie well off their sites.", "forms": {"A": {"r2SCAN_energy_eV": 0.0, "is": "Re on a site of Al, with a site of Al empty 4.0 Å from its own. Nearest to the guest are 12 Al at 2.73 to 2.77 Å."}, "B": {"r2SCAN_energy_eV": 0.19, "is": "Re on a site of Al, with a site of Al empty 2.8 Å from its own. Nearest to the guest are 11 Al at 2.65 to 2.75 Å."}}, "hops": [{"hop": 1, "between": ["B", "A"], "largest_moves": "Al by 2.8 Å", "r2SCAN_energies_along_it_eV": [0.19, 0.4, 0.76, 1.04, 0.91, 0.48, 0.14, 0.0]}, {"hop": 2, "between": ["B", "B"], "largest_moves": "Re by 3.1 Å", "r2SCAN_energies_along_it_eV": [0.19, 0.63, 2.11, 2.86, 2.35, 1.34, 0.47, 0.19], "is_the_highest": true}], "a_sequence_of_hops_that_repeats": [1, 2, 1], "at_the_highest_saddle": "Nearest to the guest are 4 Al at 2.54 Å and 4 Al at 2.84 to 2.85 Å."}, "r2SCAN_as_relaxed_by_sites_in_the_supercell_eV": {"108": 2.86}, "structures": {"about": "The cells are the host's r²SCAN ones. The atoms are those within 4.5 Å of the guest, in Å from it, as r²SCAN relaxed them. The saddle needn't lie beside the lowest form.", "space_group": "Fm-3m (225)", "conventional_cell_ang": [[3.992, 0.0, 0.0], [0.0, 3.992, 0.0], [0.0, 0.0, 3.992]], "supercell_ang": [[0.0, 0.0, 11.975], [11.975, 0.0, 0.0], [0.0, 11.975, 0.0]], "lowest_form": ["Re 0.00 0.00 0.00", "Al -1.92 -1.94 0.00", "Al -1.92 0.00 -1.94", "Al -1.92 0.00 1.94", "Al -1.92 1.95 0.00", "Al 0.03 -1.95 -1.95", "Al 0.03 1.95 -1.95", "Al 0.03 -1.95 1.95", "Al 0.03 1.95 1.95", "Al 1.97 -1.94 0.00", "Al 1.97 0.00 -1.94", "Al 1.97 0.00 1.94", "Al 1.97 1.95 0.00", "Al 0.03 -4.02 0.00", "Al 0.03 0.00 -4.02", "Al 0.03 0.00 4.02", "Al 0.03 4.02 0.00", "Al 4.06 0.00 0.00"], "highest_saddle": ["Re 0.00 0.00 0.00", "Al -0.96 0.96 2.14", "Al -0.96 0.96 -2.14", "Al 0.97 -0.97 2.14", "Al 0.97 -0.97 -2.14", "Al -0.79 2.72 0.00", "Al -2.72 0.79 0.00", "Al 0.80 -2.74 0.00", "Al 2.74 -0.80 0.00", "Al 1.05 2.96 -2.01", "Al 1.05 2.96 2.01", "Al -2.96 -1.05 -2.01", "Al -2.96 -1.05 2.01", "Al -1.03 -2.98 2.01", "Al -1.03 -2.98 -2.01", "Al 2.98 1.03 2.01", "Al 2.98 1.03 -2.01", "Al 2.99 2.98 0.00", "Al -2.98 -2.99 0.00", "Al 1.03 1.01 4.07", "Al -1.01 -1.03 4.07", "Al 1.03 1.01 -4.07", "Al -1.01 -1.03 -4.07"]}, "notes_on_the_results": {"doubts": ["The lowest form has the vacancy as far from the guest as the definition allows, so they may repel, and be kept together only by the definition. r²SCAN's barrier counts from a separation of 4.0 Å, and leaves out any work to bring the vacancy there."]}, "warnings_in_any_run_including_those_set_aside": {"cutoff_below_recommended": "The cutoff of 420 eV is below the recommended 500 eV."}, "run_times": ["a stretch of the search, which is many r²SCAN relaxations and elastic bands, in our DFT code, 2 runs (107 atoms): 3,214 to 6,060 s each on 16 vCPUs (AMD EPYC).", "r²SCAN single point, at the higher cutoff and on the finer mesh, in our DFT code, 3 runs (107 atoms): 356 to 430 s each on 16 vCPUs (AMD EPYC).", "r²SCAN relaxation and single point of a cell without the pair, in our DFT code, 3 runs (107 to 108 atoms): 456 to 530 s each on 16 vCPUs (AMD EPYC)."]}